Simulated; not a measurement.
{"formula": "CoNi14As", "space_group": "Amm2", "property": "electric field gradients and quadrupole couplings", "method": {"name": "r²SCAN", "program": "our DFT code", "known_error": "In our tests on 74 crystals, none a known magnet or with a U, 83 quadrupole couplings lay typically 10% from the measured ones, but small ones can be far off, and in four salts with nearly degenerate d orbitals Fe's Mössbauer splittings were mostly 1.6 to 3 times too large."}, "notes": ["The gradients are for atoms at rest. Vzz is the tensor's principal value of largest size. A coupling is the size of eQVzz/h, for the isotope's tabulated quadrupole moment Q (Stone, IAEA, INDC(NDS)-0833, 2021). A site's number counts its element's sites in the structure's order.", "The gradients are those of the magnetic state, whose order, uneven filling of the orbitals or slight distortion can give a site a gradient or an asymmetry that the structure's symmetry forbids. Where it makes a site's atoms differ, the largest is given. An NQR line leaves out the hyperfine field of that order, which would split it.", "The remaining notes are on the crystal's structure and ground state.", "r²SCAN puts the magnetic metals Cr, Fe and Co too low in energy beside many of their compounds, so one that has been made can seem unstable, most of all where that element is among its competing phases.", "r²SCAN can give a metal moments that are too large, or that the real one lacks, and can choose the wrong order."], "caution": "Some of these results are doubtful; see the notes after them.", "structure": {"cell": {"a": 8.099, "b": 4.941, "c": 8.578}, "sites": [["Co", "2a", 0, 0, 0], ["Ni", "2b", 0.5, 0, 0.1689], ["Ni", "2b", 0.5, 0, 0.6694], ["Ni", "4c", 0.2524, 0, 0.336], ["Ni", "4c", 0.2521, 0, 0.837], ["Ni", "4d", 0, 0.2489, 0.7521], ["Ni", "4e", 0.5, 0.2494, 0.4192], ["Ni", "8f", 0.2513, 0.2484, 0.0863], ["As", "2a", 0, 0, 0.5016]], "relaxed_in": "r²SCAN", "starting_structure": "a calculated one from the Alexandria database"}, "values": {"sites": {"Co": {"Vzz_1e21_V_per_m2": 2.57, "asymmetry": 0.18, "isotope": "59Co", "quadrupole_coupling_size_MHz": 26.1, "highest_NQR_line_MHz": 5.58}, "Ni1": {"Vzz_1e21_V_per_m2": 2.63, "asymmetry": 0.16, "isotope": "61Ni", "quadrupole_coupling_size_MHz": 10.3, "highest_NQR_line_MHz": 5.16}, "Ni2": {"Vzz_1e21_V_per_m2": -1.44, "asymmetry": 0.75, "isotope": "61Ni", "quadrupole_coupling_size_MHz": 5.62, "highest_NQR_line_MHz": 3.06}, "Ni3": {"Vzz_1e21_V_per_m2": 1.46, "asymmetry": 0.47, "isotope": "61Ni", "quadrupole_coupling_size_MHz": 5.7, "highest_NQR_line_MHz": 2.95}, "Ni4": {"Vzz_1e21_V_per_m2": 1.43, "asymmetry": 0.16, "isotope": "61Ni", "quadrupole_coupling_size_MHz": 5.62, "highest_NQR_line_MHz": 2.82}, "Ni5": {"Vzz_1e21_V_per_m2": 1.86, "asymmetry": 0.41, "isotope": "61Ni", "quadrupole_coupling_size_MHz": 7.29, "highest_NQR_line_MHz": 3.75}, "Ni6": {"Vzz_1e21_V_per_m2": 0.66, "asymmetry": 0.61, "isotope": "61Ni", "quadrupole_coupling_size_MHz": 2.58, "highest_NQR_line_MHz": 1.37}, "Ni7": {"Vzz_1e21_V_per_m2": 1.18, "asymmetry": 0.57, "isotope": "61Ni", "quadrupole_coupling_size_MHz": 4.63, "highest_NQR_line_MHz": 2.44}, "As": {"Vzz_1e21_V_per_m2": 0.96, "asymmetry": 0.6, "Vzz_axis": "along c", "isotope": "75As", "quadrupole_coupling_size_MHz": 7.18, "highest_NQR_line_MHz": 3.8}}}, "ground_state": {"method": "r²SCAN", "program": "our DFT code", "energy_above_hull_meV_per_atom": 53, "magnetic_order": "ferromagnetic"}, "notes_on_the_results": {"notes": ["By Löwdin's projections, As's p orbital along the axis of Vzz holds 1.27 electrons, and the two across it 1.29 each on average. These counts move charge from anions to cations, so they compare only between sites with like neighbours, and to about 0.03 electron. In our tests an imbalance of under 0.2 electron followed the gradient poorly.", "The gradient at Ni1, Ni2, Ni3, Ni4, Ni5, Ni6 and Ni7 is less sure than the known error says. In our repeats of gradients over 0.3 × 10²¹ V/m² that passed our other checks, our DFT code's and VASP's sizes differed by over a quarter at 17 of 48 sites of Ni and 12 of 44 of Ir, against 4% of all others.", "At Co, Ni1, Ni2, Ni3, Ni4, Ni5, Ni6 and Ni7, a coarser mesh of k-points may change the gradient by up to a quarter, or by 0.04 × 10²¹ V/m² where it is small."]}, "run_times": {"this_property": ["Our DFT code, r²SCAN single point with electric field gradients, 2 runs (16 atoms, spin-polarised): 5.6 min (480 k-points) and 8.4 min (1,080 k-points) on 16 vCPUs (Intel Xeon).", "Our DFT code, r²SCAN single point (16 atoms, 1,296 k-points, spin-polarised): 18 min on 16 vCPUs (Intel Xeon).", "Together these used 8.5 vCPU-hours."]}}